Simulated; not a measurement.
{"formula": "CoSb3", "space_group": "Im-3", "property": "refractive index and optical absorption", "method": {"name": "r²SCAN by independent particles, moved to HSE06's gap, without excitons, local fields, phonons or spin–orbit coupling", "program": "dft", "known_error": "In our tests on 54 crystals with direct gaps over 1.2 eV, it missed the refractive index measured below the gap by 3% on average, while Abbe numbers were about a quarter too high, and absorption near the edge was often only half the measured."}, "notes": ["The onsets share the error of HSE06's gap. In our tests on eight compounds of Cr, Fe, Co or Ni without moments, HSE06's gap was always wider than the measured one, by 0.5 to 2.3 eV, about as much as it lay above plain r²SCAN's."], "caution": "Some of these results are doubtful; see the notes after them.", "structure": {"cell": {"a": 9.056}, "sites": [["Co", "8c", 0.25, 0.25, 0.25], ["Sb", "24g", 0, 0.1586, 0.334]], "relaxed_in": "r²SCAN", "starting_structure": "a measured one from the Crystallography Open Database"}, "values": {"refractive_index_at_long_wavelengths": 4.81, "electronic_permittivity": 23.1, "refractive_index_at_589_nm": 5.72, "abbe_number": null, "onset_of_direct_absorption_at_1_per_μm_eV": 0.97, "onset_above_band_gap_eV": 0.23, "onset_of_direct_absorption_at_10_per_μm_eV": 1.62, "direct_absorption_at_589_nm_per_μm": 57, "efficiency_of_an_ideal_solar_cell_0.5_μm_thick_by_direct_absorption_percent": 19.9}, "measured": ["The measured electronic permittivity is 25.6 (quoted by Veithen and Ghosez, arXiv:cond-mat/0406418, 2004).", "Measured: electronic permittivity 25 (skutterudite, approximate).", "Measured: electronic permittivity 25.6 (far-infrared reflectivity)."], "ground_state": {"method": "r²SCAN", "program": "dft", "energy_above_hull_meV_per_atom": 0, "magnetic_order": "none"}, "notes_on_the_results": {"notes": ["Every transition is moved up by 0.36 eV, which makes the least direct gap 0.79 eV, as in HSE06. The band gap in HSE06 is 0.74 eV, and without phonons nothing is absorbed between the two.", "The transition across r²SCAN's least direct gap, at Γ, is allowed: its Kane energy 2|p|²/m is 3.25 eV, as a mean over polarisations. That is summed over the 3 transitions within about 0.03 eV of the lowest.", "Up to 8 eV, the mean ε₂, smoothed, has a peak of 33 at 2.9 eV.", "Light of 589 nm lies above the direct gap, so the index there is the real part of a complex one, which we haven't tested and which can change fast with the wavelength. The index doesn't rise from 656 nm to 486, where it is 6.60 and 5.06, so it has no Abbe number.", "Sunlight (AM1.5G) offers 58.4 mA/cm² above the band gap of 0.74 eV, of which a film 500 nm thick on a mirror, with no reflection at its front, absorbs 47.5. With only the radiative loss of a perfect absorber with that gap, a film's efficiency would be 19.9%.", "Spin–orbit coupling, which is left out, narrows the band gap by 0.12 eV, but hardly changes the least direct one.", "If this gap lies between the filled and the empty d levels of Co, HSE06 may overstate it, since in pyrite it sets such levels over 1 eV farther apart than GW does (Zhang and Jiang, 2021, Front. Chem. 9, 747972). The onsets would then be too high, and the index too low.", "The remaining notes are on the crystal's structure and ground state.", "In r²SCAN, a gap as narrow as this crystal's is often half the real one, or less."]}, "run_times": {"this_property": ["HSE06 single point with band energies (16 atoms, 4×4×4 k-mesh, bands at 4 k-points): 61 s on 16 vCPUs (AMD EPYC).", "r²SCAN single point with independent-particle optics, 2 runs (16 atoms, 5×5×5 k-mesh): 18 s (1 k-point for the optics, 41 empty bands) and 15 min (89 empty bands) on 4 vCPUs.", "Together these used 77 vCPU-minutes."]}}